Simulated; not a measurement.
{"material": "K₀.₅Na₀.₅NbO₃/BaTiO₃ on K₀.₅Na₀.₅NbO₃(001)", "family": "junctions of perovskite oxides", "design": {"substrate": "K0.5Na0.5NbO3", "face": "001", "first": "K0.5Na0.5NbO3", "second": "BaTiO3"}, "junction": "K₀.₅Na₀.₅NbO₃/BaTiO₃ on K₀.₅Na₀.₅NbO₃(001)", "structure": "perovskite", "substrate": "K₀.₅Na₀.₅NbO₃", "face": "(001)", "method": {"program": "dft", "version": "0.2.0 for most permittivities and relaxations of superlattices", "settings": "PAW at 520 eV. Each layer is relaxed in r²SCAN as a strained bulk crystal. Its band edges are those of a dielectric-dependent hybrid, which is PBE0 with its share of exact exchange set once to the inverse of the layer's electronic permittivity in r²SCAN. r²SCAN adds the shifts from a finer k-mesh and from spin–orbit coupling. The potentials at the atoms of an r²SCAN superlattice line up the two layers, whose middles are held while the interfaces relax, and the barriers are the mean of its two interfaces'."}, "check_against_measurements": {"summary": "The barrier for holes was compared with five measured junctions (Schafranek et al., 2011; Treske et al., 2015; Baniecki et al., 2017; Kim et al., 2019; Hoffmann et al., 2026), which are too few for a verdict. Two of the five are photoemission values that their authors think 0.3 and 0.4 eV too small, and two more junctions were left out since laboratories disagree. Its mean error was 0.58 eV in a value, more than the measured values' mean size of 0.34 eV, and 0.43 eV in a change between two junctions, which beats predicting no change (0.73 eV) only through one of the five. Two barriers calculated as 1.1 eV were measured as 0.16 and 0.30 eV, and one calculated as −0.54 eV as 0.15 eV. HSE06, which hadn't been chosen beforehand, did better on the same five, with 0.37 eV in a value and 0.16 eV in a change. The barrier for electrons did worse than predicting no change, with a mean error of 1.2 eV on six junctions, whose values were derived from valence offsets and gaps, or from tunnelling fits that their authors call underestimates (Kim et al., 2017 and 2019; Cho et al., 2021). Alloys and the gaps are unchecked.", "properties": {"barrier for holes": {"bar": "missed, with too few cases, an error in a change of 0.43 eV, against a bar of 0.35 and 0.73 for predicting no change, and an error in a value of 0.58 eV, against a bar of 0.17", "least_change_taken_as_resolved": "0.75 eV"}}, "failed": {"barrier for electrons": "an error in a change of 0.83 eV, against a bar of 0.13 and 0.27 for predicting no change"}}, "warnings": "An alloy is one small ordered cell, the interfaces are undoped, and the atoms don't vibrate. Whether a layer could be grown, or would relax its strain, separate or take another structure, is untested. Each bulk layer keeps a centre of inversion, so a ferroelectric is calculated unpolarised. The superlattice's free planes can polarise. In five junctions with a titanate, barring their moves in the plane changed the r²SCAN line-up by up to 0.05 eV. Relaxed in the DFT code's r²SCAN, eleven alloys' lattice constants lay from 0.1% below to 0.8% above the interpolated ones, so an alloy's strains can be out by that much. Two B cations in equal amounts are in rock-salt order, whose gap may be far from a random alloy's. The layers share an AO plane at one interface and a BO₂ plane at the other, and the barriers are the mean of the two. Those planes leave no charge even where the cations' valences differ, so any electron gas is left out.", "definitions": "The barrier for electrons is the second layer's conduction edge less the first's, and that for holes is the first's valence edge less the second's. Of the four methods, the last is the result, and the only one that the check against measurements speaks of. The substrate only sets the lattice in the plane. Strain is positive under tension, against a lattice that in an alloy is interpolated linearly between calculated ones.", "barriers_from_the_first_layer_into_the_second_eV": {"r²SCAN": {"electrons": 0.338, "holes": -0.233}, "HSE06": {"electrons": 0.486, "holes": -0.209}, "dielectric-dependent hybrid": {"electrons": 0.397, "holes": -0.288}, "that hybrid with spin–orbit coupling": {"electrons": 0.42, "holes": -0.288}}, "calculated_alignment": "staggered (type II)", "layers": [{"material": "K₀.₅Na₀.₅NbO₃", "is_an_ordered_model_of_an_alloy": true, "strains_along_the_cell_vectors_in_the_plane_percent": [0.0, 0.0], "principal_strains_in_the_plane_percent": [0.0, 0.0], "strain_along_the_growth_percent": 0.97, "mean_bonds_A": {"Nb–O": 1.98}, "mean_B_O_B_angles_degrees": {"in the plane": 173.0, "across the plane": 173.4}, "electronic_permittivity_r2scan": 5.57, "share_of_exact_exchange": 0.18, "orbitals_of_the_edges_r2scan": {"valence": {"O 2p": 0.995, "Nb 4d": 0.005}, "conduction": {"O 2p": 0.006, "Nb 4d": 0.994}}, "gap_eV": {"r²SCAN": 2.06, "HSE06": 2.948, "dielectric-dependent hybrid": 3.101, "that hybrid with spin–orbit coupling": 3.067}, "structure_before_relaxing_A": {"symbols": ["O", "O", "O", "O", "O", "O", "O", "O", "O", "O", "O", "O", "Nb", "Nb", "Nb", "Nb", "K", "Na", "K", "Na"], "cell": [[5.572, 0.0, 0.0], [0.0, 5.572, 0.0], [0.0, 0.0, 7.88]], "positions": [[1.2537, 1.5323, -0.197], [4.0397, 1.2537, 0.197], [1.5323, 4.3183, -0.197], [4.3183, 4.0397, 0.197], [0.2786, 0.0, 1.97], [2.5074, 2.786, 1.97], [1.2537, 1.5323, 4.137], [4.0397, 1.2537, 3.743], [1.5323, 4.3183, 4.137], [4.3183, 4.0397, 3.743], [-0.2786, 0.0, 5.91], [3.0646, 2.786, 5.91], [0.0, 0.0, 0.0], [2.786, 2.786, 0.0], [0.0, 0.0, 3.94], [2.786, 2.786, 3.94], [2.786, 0.0, 1.97], [0.0, 2.786, 1.97], [2.786, 0.0, 5.91], [0.0, 2.786, 5.91]]}, "structure_after_relaxing_A": {"symbols": ["O", "O", "O", "O", "O", "O", "O", "O", "O", "O", "O", "O", "Nb", "Nb", "Nb", "Nb", "K", "Na", "K", "Na"], "cell": [[5.572, 0.0, 0.0], [0.0, 5.572, 0.0], [0.0, 0.0, 7.956599]], "positions": [[1.310756, 1.475254, 7.843004], [4.122403, 1.33641, 0.000484], [1.449597, 4.23559, 7.956115], [4.261244, 4.096746, 0.113595], [0.06354, 0.095247, 1.98915], [2.690294, 2.723201, 1.98915], [1.310756, 1.475254, 4.091895], [4.122403, 1.33641, 3.977816], [1.449597, 4.23559, 3.978784], [4.261244, 4.096746, 3.864705], [5.50846, -0.095247, 5.96745], [2.881706, 2.848799, 5.96745], [0.0, 0.0, 0.0], [2.786, 2.786, 0.0], [0.0, 0.0, 3.9783], [2.786, 2.786, 3.9783], [2.796024, -0.009784, 1.98915], [0.016806, 2.769535, 1.98915], [2.775976, 0.009784, 5.96745], [-0.016806, 2.802465, 5.96745]]}}, {"material": "BaTiO₃", "is_an_ordered_model_of_an_alloy": false, "strains_along_the_cell_vectors_in_the_plane_percent": [-1.36, -1.36], "principal_strains_in_the_plane_percent": [-1.36, -1.36], "strain_along_the_growth_percent": 1.01, "mean_bonds_A": {"Ti–O": 1.986}, "mean_B_O_B_angles_degrees": {"in the plane": 180.0, "across the plane": 180.0}, "electronic_permittivity_r2scan": 6.02, "share_of_exact_exchange": 0.166, "orbitals_of_the_edges_r2scan": {"valence": {"O 2p": 1.0}, "conduction": {"Ti 3d": 1.0}}, "gap_eV": {"r²SCAN": 2.165, "HSE06": 3.225, "dielectric-dependent hybrid": 3.21, "that hybrid with spin–orbit coupling": 3.198}, "structure_before_relaxing_A": {"symbols": ["O", "O", "O", "O", "O", "O", "O", "O", "O", "O", "O", "O", "Ti", "Ti", "Ti", "Ti", "Ba", "Ba", "Ba", "Ba"], "cell": [[5.572, 0.0, 0.0], [0.0, 5.572, 0.0], [0.0, 0.0, 8.05405]], "positions": [[1.2537, 1.5323, -0.201374], [4.0397, 1.2537, 0.201374], [1.5323, 4.3183, -0.201374], [4.3183, 4.0397, 0.201374], [0.278569, 0.0, 2.013513], [2.507431, 2.786, 2.013513], [1.2537, 1.5323, 4.228399], [4.0397, 1.2537, 3.825651], [1.5323, 4.3183, 4.228399], [4.3183, 4.0397, 3.825651], [-0.278569, 0.0, 6.040538], [3.064569, 2.786, 6.040538], [0.0, 0.0, 0.0], [2.786, 2.786, 0.0], [0.0, 0.0, 4.027025], [2.786, 2.786, 4.027025], [2.786, 0.0, 2.013513], [0.0, 2.786, 2.013513], [2.786, 0.0, 6.040538], [0.0, 2.786, 6.040538]]}, "structure_after_relaxing_A": {"symbols": ["O", "O", "O", "O", "O", "O", "O", "O", "O", "O", "O", "O", "Ti", "Ti", "Ti", "Ti", "Ba", "Ba", "Ba", "Ba"], "cell": [[5.572, 0.0, 0.0], [0.0, 5.572, 0.0], [0.0, 0.0, 8.068711]], "positions": [[1.392719, 1.393366, 8.068492], [4.178719, 1.392634, 0.000219], [1.393281, 4.179366, 8.068492], [4.179281, 4.178634, 0.000219], [0.000476, -0.000488, 2.017178], [2.785524, 2.785512, 2.017178], [1.392719, 1.393366, 4.034575], [4.178719, 1.392634, 4.034136], [1.393281, 4.179366, 4.034575], [4.179281, 4.178634, 4.034136], [5.571524, 0.000488, 6.051533], [2.786476, 2.786488, 6.051533], [0.0, 0.0, 0.0], [2.786, 2.786, 0.0], [0.0, 0.0, 4.034355], [2.786, 2.786, 4.034355], [2.78602, -0.000264, 2.017178], [-2e-05, 2.785736, 2.017178], [2.78598, 0.000264, 6.051533], [2e-05, 2.786264, 6.051533]]}}], "superlattice": {"thicknesses_A": {"BaTiO₃": 22.2, "K₀.₅Na₀.₅NbO₃": 25.9}, "atoms_held": [1, 3, 6, 8, 11, 14, 17, 20, 23, 26, 29, 31, 34, 36, 39, 42, 45, 48, 51, 53, 56, 59, 63, 66, 70, 73, 76, 79, 82, 85, 89, 92, 95, 98, 102, 105, 108, 111, 115, 118], "structure_before_relaxing_A": {"symbols": ["O", "O", "O", "O", "O", "O", "O", "O", "O", "O", "O", "O", "O", "O", "O", "O", "O", "O", "O", "O", "O", "O", "O", "O", "O", "O", "O", "O", "O", "O", "O", "O", "O", "Ti", "Ti", "Ti", "Ti", "Ti", "Ti", "Ti", "Ti", "Ti", "Ti", "Ti", "Ba", "Ba", "Ba", "Ba", "Ba", "Ba", "Ba", "Ba", "Ba", "Ba", "Ba", "O", "O", "O", "O", "O", "O", "O", "O", "O", "O", "O", "O", "O", "O", "O", "O", "O", "O", "O", "O", "O", "O", "O", "O", "O", "O", "O", "O", "O", "O", "O", "O", "O", "O", "O", "O", "O", "O", "O", "Nb", "Nb", "Nb", "Nb", "Nb", "Nb", "Nb", "Nb", "Nb", "Nb", "Nb", "Nb", "Nb", "K", "K", "K", "Na", "Na", "Na", "K", "K", "K", "K", "Na", "Na", "Na"], "cell": [[5.572, 0.0, 0.0], [0.0, 5.572, 0.0], [0.0, 0.0, 48.047902]], "positions": [[1.392719, 1.393366, 48.047683], [1.392719, 1.393366, 8.068492], [1.392719, 1.393366, 16.137203], [4.178719, 1.392634, 8.06893], [4.178719, 1.392634, 16.137641], [1.393281, 4.179366, 48.047683], [1.393281, 4.179366, 8.068492], [1.393281, 4.179366, 16.137203], [4.179281, 4.178634, 8.06893], [4.179281, 4.178634, 16.137641], [0.000476, 5.571512, 2.017178], [0.000476, 5.571512, 10.085889], [0.000476, 5.571512, 18.1546], [2.785524, 2.785512, 2.017178], [2.785524, 2.785512, 10.085889], [2.785524, 2.785512, 18.1546], [1.392719, 1.393366, 4.034575], [1.392719, 1.393366, 12.103286], [1.392719, 1.393366, 20.171997], [4.178719, 1.392634, 4.034136], [4.178719, 1.392634, 12.102847], [4.178719, 1.392634, 20.171558], [1.393281, 4.179366, 4.034575], [1.393281, 4.179366, 12.103286], [1.393281, 4.179366, 20.171997], [4.179281, 4.178634, 4.034136], [4.179281, 4.178634, 12.102847], [4.179281, 4.178634, 20.171558], [5.571524, 0.000488, 6.051533], [5.571524, 0.000488, 14.120244], [2.786476, 2.786488, 6.051533], [2.786476, 2.786488, 14.120244], [2.786476, 2.786488, 22.188955], [0.0, 0.0, 0.0], [0.0, 0.0, 8.068711], [0.0, 0.0, 16.137422], [2.786, 2.786, 8.068711], [2.786, 2.786, 16.137422], [0.0, 0.0, 4.034355], [0.0, 0.0, 12.103066], [0.0, 0.0, 20.171777], [2.786, 2.786, 4.034355], [2.786, 2.786, 12.103066], [2.786, 2.786, 20.171777], [2.78602, 5.571736, 2.017178], [2.78602, 5.571736, 10.085889], [2.78602, 5.571736, 18.1546], [5.57198, 2.785736, 2.017178], [5.57198, 2.785736, 10.085889], [5.57198, 2.785736, 18.1546], [2.78598, 0.000264, 6.051533], [2.78598, 0.000264, 14.120244], [2e-05, 2.786264, 6.051533], [2e-05, 2.786264, 14.120244], [2e-05, 2.786264, 22.188955], [1.310756, 1.475254, 24.06451], [1.310756, 1.475254, 32.021109], [1.310756, 1.475254, 39.977708], [4.122403, 1.33641, 24.178589], [4.122403, 1.33641, 32.135188], [4.122403, 1.33641, 40.091787], [4.122403, 1.33641, 0.000484], [1.449597, 4.23559, 24.177621], [1.449597, 4.23559, 32.13422], [1.449597, 4.23559, 40.090819], [4.261244, 4.096746, 24.2917], [4.261244, 4.096746, 32.248299], [4.261244, 4.096746, 40.204898], [4.261244, 4.096746, 0.113595], [0.06354, 0.095247, 26.167255], [0.06354, 0.095247, 34.123854], [0.06354, 0.095247, 42.080453], [2.690294, 2.723201, 26.167255], [2.690294, 2.723201, 34.123854], [2.690294, 2.723201, 42.080453], [1.310756, 1.475254, 28.27], [1.310756, 1.475254, 36.226599], [1.310756, 1.475254, 44.183198], [4.122403, 1.33641, 28.155921], [4.122403, 1.33641, 36.11252], [4.122403, 1.33641, 44.069119], [1.449597, 4.23559, 28.156889], [1.449597, 4.23559, 36.113488], [1.449597, 4.23559, 44.070087], [4.261244, 4.096746, 28.04281], [4.261244, 4.096746, 35.999409], [4.261244, 4.096746, 43.956008], [5.50846, 5.476753, 22.188956], [5.50846, 5.476753, 30.145555], [5.50846, 5.476753, 38.102154], [5.50846, 5.476753, 46.058753], [2.881706, 2.848799, 30.145555], [2.881706, 2.848799, 38.102154], [2.881706, 2.848799, 46.058753], [0.0, -0.0, 24.178105], [0.0, -0.0, 32.134704], [0.0, -0.0, 40.091303], [2.786, 2.786, 24.178105], [2.786, 2.786, 32.134704], [2.786, 2.786, 40.091303], [2.786, 2.786, -0.0], [0.0, -0.0, 28.156405], [0.0, -0.0, 36.113004], [0.0, -0.0, 44.069603], [2.786, 2.786, 28.156405], [2.786, 2.786, 36.113004], [2.786, 2.786, 44.069603], [2.796024, 5.562216, 26.167255], [2.796024, 5.562216, 34.123854], [2.796024, 5.562216, 42.080453], [0.016806, 2.769535, 26.167255], [0.016806, 2.769535, 34.123854], [0.016806, 2.769535, 42.080453], [2.775976, 0.009784, 22.188956], [2.775976, 0.009784, 30.145555], [2.775976, 0.009784, 38.102154], [2.775976, 0.009784, 46.058753], [5.555194, 2.802465, 30.145555], [5.555194, 2.802465, 38.102154], [5.555194, 2.802465, 46.058753]]}, "structure_after_relaxing_A": {"symbols": ["O", "O", "O", "O", "O", "O", "O", "O", "O", "O", "O", "O", "O", "O", "O", "O", "O", "O", "O", "O", "O", "O", "O", "O", "O", "O", "O", "O", "O", "O", "O", "O", "O", "Ti", "Ti", "Ti", "Ti", "Ti", "Ti", "Ti", "Ti", "Ti", "Ti", "Ti", "Ba", "Ba", "Ba", "Ba", "Ba", "Ba", "Ba", "Ba", "Ba", "Ba", "Ba", "O", "O", "O", "O", "O", "O", "O", "O", "O", "O", "O", "O", "O", "O", "O", "O", "O", "O", "O", "O", "O", "O", "O", "O", "O", "O", "O", "O", "O", "O", "O", "O", "O", "O", "O", "O", "O", "O", "O", "Nb", "Nb", "Nb", "Nb", "Nb", "Nb", "Nb", "Nb", "Nb", "Nb", "Nb", "Nb", "Nb", "K", "K", "K", "Na", "Na", "Na", "K", "K", "K", "K", "Na", "Na", "Na"], "cell": [[5.572, 0.0, 0.0], [0.0, 5.572, 0.0], [0.0, 0.0, 48.047902]], "positions": [[1.404737, 1.395489, 48.02637], [1.392719, 1.393366, 8.068492], [1.399662, 1.432586, 16.131144], [4.178719, 1.392634, 8.06893], [4.171715, 1.432559, 16.131905], [1.407517, 4.192245, 48.050154], [1.393281, 4.179366, 8.068492], [1.386749, 4.219378, 16.132566], [4.179281, 4.178634, 8.06893], [4.18445, 4.219583, 16.13304], [0.017552, 5.575627, 2.074368], [0.000476, 5.571512, 10.085889], [-0.000194, 5.573204, 18.149788], [2.79513, 2.782278, 1.983901], [2.785524, 2.785512, 10.085889], [2.784266, 2.784726, 18.149913], [1.435212, 1.404373, 4.042958], [1.392719, 1.393366, 12.103286], [1.368138, 1.357666, 20.159726], [4.208496, 1.388993, 4.040997], [4.178719, 1.392634, 12.102847], [4.197547, 1.356766, 20.156594], [1.43557, 4.163516, 4.04096], [1.393281, 4.179366, 12.103286], [1.395072, 4.125499, 20.149706], [4.207998, 4.178558, 4.037962], [4.179281, 4.178634, 12.102847], [4.173467, 4.124606, 20.146965], [5.57934, -0.001068, 6.088211], [5.571524, 0.000488, 14.120244], [2.79298, 2.785879, 6.047645], [2.786476, 2.786488, 14.120244], [2.791461, 2.786386, 22.214545], [-0.076925, -0.027654, -0.12482], [0.0, 0.0, 8.068711], [-0.000549, -0.057486, 16.124631], [2.786, 2.786, 8.068711], [2.78544, 2.728481, 16.124111], [-0.063425, 0.000789, 3.985954], [0.0, 0.0, 12.103066], [-0.000972, 0.089212, 20.136376], [2.725772, 2.786606, 4.086005], [2.786, 2.786, 12.103066], [2.785658, 2.877265, 20.134637], [2.767528, 5.569538, 2.029491], [2.78602, 5.571736, 10.085889], [2.785249, 5.582619, 18.166688], [5.551804, 2.781213, 2.027564], [5.57198, 2.785736, 10.085889], [5.571312, 2.793514, 18.13928], [2.778334, -0.00015, 6.061235], [2.78598, 0.000264, 14.120244], [-0.009807, 2.785738, 6.060924], [2e-05, 2.786264, 14.120244], [-0.005642, 2.808206, 22.096207], [1.426835, 1.344833, 24.168684], [1.310756, 1.475254, 32.021109], [1.330696, 1.477255, 39.985224], [4.212519, 1.403912, 24.202987], [4.122403, 1.33641, 32.135188], [4.147159, 1.336204, 40.088129], [4.227471, 1.396927, 0.00584], [1.345331, 4.108282, 24.219685], [1.449597, 4.23559, 32.13422], [1.500768, 4.265011, 40.081095], [4.19393, 4.147377, 24.230264], [4.261244, 4.096746, 32.248299], [4.31069, 4.065688, 40.194723], [4.224101, 4.195808, 0.028907], [0.03213, 0.027489, 26.183612], [0.06354, 0.095247, 34.123854], [0.060184, 0.103263, 42.076449], [2.787661, 2.746033, 26.189407], [2.690294, 2.723201, 34.123854], [2.742649, 2.744639, 42.068919], [1.320755, 1.479213, 28.244572], [1.310756, 1.475254, 36.226599], [1.262903, 1.541018, 44.133397], [4.134664, 1.318089, 28.174401], [4.122403, 1.33641, 36.11252], [4.102495, 1.341029, 44.05073], [1.506151, 4.266815, 28.166746], [1.449597, 4.23559, 36.113488], [1.497848, 4.30028, 44.063384], [4.320726, 4.050484, 28.099354], [4.261244, 4.096746, 35.999409], [4.2814, 4.095986, 43.981708], [5.5659, 5.548541, 22.212083], [5.526385, 5.485732, 30.157284], [5.50846, 5.476753, 38.102154], [5.543671, 5.569109, 46.045671], [2.895095, 2.838312, 30.154343], [2.881706, 2.848799, 38.102154], [2.871573, 2.819946, 46.037576], [-0.0149, 0.051699, 24.182845], [0.0, 0.0, 32.134704], [-0.08628, -0.032993, 40.093697], [2.763023, 2.833115, 24.183412], [2.786, 2.786, 32.134704], [2.693409, 2.774942, 40.069184], [2.725103, 2.772439, -0.060649], [-0.098274, -0.014881, 28.161692], [0.0, 0.0, 36.113004], [-0.011985, -0.106967, 44.060834], [2.68552, 2.793759, 28.166873], [2.786, 2.786, 36.113004], [2.742741, 2.68877, 44.037932], [2.762715, 5.580344, 26.175102], [2.796024, 5.562216, 34.123854], [2.776521, 5.53954, 42.066291], [-0.121642, 2.80457, 26.226663], [0.016806, 2.769535, 34.123854], [-0.128973, 2.6422, 42.076397], [2.78252, 0.024293, 22.099679], [2.754729, 0.013086, 30.160141], [2.775976, 0.009784, 38.102154], [2.765209, -0.018472, 46.065898], [5.468094, 2.787732, 30.166448], [5.555194, 2.802465, 38.102154], [5.450594, 2.641856, 46.058223]]}}, "run_times": ["r²SCAN relaxation of a strained layer in the DFT code, 4 runs (20 atoms): 36 to 85 s each on 16 vCPUs (Intel Xeon).", "r²SCAN bands and permittivity of a strained layer in the DFT code, 2 runs (20 atoms): 48 to 116 s each on 16 vCPUs (AMD EPYC, Intel Xeon).", "r²SCAN, HSE06, dielectric-dependent hybrid and spin–orbit levels of a strained layer in the DFT code, 2 runs (20 atoms): 171 to 172 s each on 16 vCPUs (AMD EPYC, Intel Xeon).", "r²SCAN relaxation of the superlattice (120 atoms): 419 s on 16 vCPUs (AMD EPYC)."]}